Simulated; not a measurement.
{"series": "Core levels after adsorption of MgCp2 on bare oxides", "what_changes": "the oxide", "about": "These values are gathered from the members' own records, and the series may have further members that aren't given here. A pair of members is compared in the methods that have both. The methods disagree on it if two put it in opposite orders, each by more than any stated margin, and it's otherwise too close to tell if one is within that margin. Signs are counted likewise. A percentage is null where the mean size is within the margin. Agreement between methods doesn't show that they're right.", "quantities": [{"quantity": "Mg 2p3/2 binding energy from the clean face's vacuum level, in eV", "methods_and_checks": ["Plane-wave PAW DFT in VASP 6.6.1, as the difference of total energies with and without a core hole, corrected on a surface for the hole's periodic images. Each functional takes the same structure, which r²SCAN+rVV10 in our DFT code relaxed, mostly from a learned potential's proposal. Each element's binding energies are tied to one measured line, so the functionals' agreement on their size shows little, and it's their changes between members that test them. The runs have a frozen core, and on our test molecules r²SCAN's 2p shifts of Al, Si, P and S were on average 6 to 7% larger than all-electron PySCF's, by up to 0.6 eV, and some metals' were off by as large a share or more. A small shift whose initial- and final-state parts nearly cancel can be off by a larger one. A member with unlike atoms of an element gives the sort that its note names. Unless the quantity names an element, that atom can be of another element from one member to the next, as the one that binds comes first. Outside metals each face has its own zero, its vacuum level, so a change of binding energy between faces includes that of their potentials, and spectra wouldn't show it as it stands. Members can differ in their site and coverage, and their own records have the known errors."], "members": [{"member": "bare α-Al₂O₃(0001)", "note": "2p3/2 of Mg in MgCp2, bonded to 3 C, and to 3 O of the surface; its own record has a doubt; its sort is unchecked against measurements", "r²SCAN": 55.43, "HSE06": 55.52, "PBEsol": 55.24}, {"member": "bare anatase TiO₂(101)", "note": "2p3/2 of Mg in MgCp2, bonded to 2 C, and to 2 O of the surface; its own record has a doubt; its sort is unchecked against measurements", "r²SCAN": 55.72, "HSE06": 55.82, "PBEsol": 55.52}, {"member": "bare monoclinic ZrO₂(-111)", "note": "2p3/2 of Mg in MgCp2, bonded to 3 C, and to 3 O of the surface; its own record has a doubt; its sort is unchecked against measurements", "r²SCAN": 55.22, "HSE06": 55.31, "PBEsol": 55.03}, {"member": "bare monoclinic HfO₂(-111)", "note": "2p3/2 of Mg in MgCp2, bonded to 3 C, and to 3 O of the surface; its own record has a doubt; its sort is unchecked against measurements", "r²SCAN": 55.43, "HSE06": 55.51, "PBEsol": 55.22}], "agreement": {"margin": 0.1, "all methods": {"on_each_member's_sign": {"agree": 4, "disagree": 0}, "on_each_pair's_order": {"agree": 5, "disagree": 0, "too_close_to_tell": 1}}, "HSE06 against r²SCAN": {"on_each_member's_sign": {"agree": 4, "disagree": 0}, "on_each_pair's_order": {"agree": 5, "disagree": 0, "too_close_to_tell": 1}, "mean_difference": 0.09, "mean_absolute_difference_as_percent_of_the_mean_size": 0.2, "mean_absolute_difference_in_changes_between_members_as_percent_of_their_mean_size": 4.0}, "PBEsol against r²SCAN": {"on_each_member's_sign": {"agree": 4, "disagree": 0}, "on_each_pair's_order": {"agree": 5, "disagree": 0, "too_close_to_tell": 1}, "mean_difference": -0.197, "mean_absolute_difference_as_percent_of_the_mean_size": 0.4, "mean_absolute_difference_in_changes_between_members_as_percent_of_their_mean_size": 4.7}}}, {"quantity": "shift from free MgCp2's Mg bonded to 10 C, in eV", "methods_and_checks": ["Plane-wave PAW DFT in VASP 6.6.1, as the difference of total energies with and without a core hole, corrected on a surface for the hole's periodic images. Each functional takes the same structure, which r²SCAN+rVV10 in our DFT code relaxed, mostly from a learned potential's proposal. Each element's binding energies are tied to one measured line, so the functionals' agreement on their size shows little, and it's their changes between members that test them. The runs have a frozen core, and on our test molecules r²SCAN's 2p shifts of Al, Si, P and S were on average 6 to 7% larger than all-electron PySCF's, by up to 0.6 eV, and some metals' were off by as large a share or more. A small shift whose initial- and final-state parts nearly cancel can be off by a larger one. A member with unlike atoms of an element gives the sort that its note names. Unless the quantity names an element, that atom can be of another element from one member to the next, as the one that binds comes first. Outside metals each face has its own zero, its vacuum level, so a change of binding energy between faces includes that of their potentials, and spectra wouldn't show it as it stands. Members can differ in their site and coverage, and their own records have the known errors."], "members": [{"member": "bare α-Al₂O₃(0001)", "note": "2p3/2 of Mg in MgCp2, bonded to 3 C, and to 3 O of the surface; counted from free MgCp2's Mg bonded to 10 C; its own record has a doubt; its sort is unchecked against measurements", "r²SCAN": -1.23, "HSE06": -1.14, "PBEsol": -1.26}, {"member": "bare anatase TiO₂(101)", "note": "2p3/2 of Mg in MgCp2, bonded to 2 C, and to 2 O of the surface; counted from free MgCp2's Mg bonded to 10 C; its own record has a doubt; its sort is unchecked against measurements", "r²SCAN": -0.94, "HSE06": -0.84, "PBEsol": -0.99}, {"member": "bare monoclinic ZrO₂(-111)", "note": "2p3/2 of Mg in MgCp2, bonded to 3 C, and to 3 O of the surface; counted from free MgCp2's Mg bonded to 10 C; its own record has a doubt; its sort is unchecked against measurements", "r²SCAN": -1.44, "HSE06": -1.35, "PBEsol": -1.47}, {"member": "bare monoclinic HfO₂(-111)", "note": "2p3/2 of Mg in MgCp2, bonded to 3 C, and to 3 O of the surface; counted from free MgCp2's Mg bonded to 10 C; its own record has a doubt; its sort is unchecked against measurements", "r²SCAN": -1.23, "HSE06": -1.15, "PBEsol": -1.28}], "agreement": {"margin": 0.1, "all methods": {"on_each_member's_sign": {"agree": 4, "disagree": 0}, "on_each_pair's_order": {"agree": 5, "disagree": 0, "too_close_to_tell": 1}}, "HSE06 against r²SCAN": {"on_each_member's_sign": {"agree": 4, "disagree": 0}, "on_each_pair's_order": {"agree": 5, "disagree": 0, "too_close_to_tell": 1}, "mean_difference": 0.09, "mean_absolute_difference_as_percent_of_the_mean_size": 7.4, "mean_absolute_difference_in_changes_between_members_as_percent_of_their_mean_size": 4.0}, "PBEsol against r²SCAN": {"on_each_member's_sign": {"agree": 4, "disagree": 0}, "on_each_pair's_order": {"agree": 5, "disagree": 0, "too_close_to_tell": 1}, "mean_difference": -0.04, "mean_absolute_difference_as_percent_of_the_mean_size": 3.3, "mean_absolute_difference_in_changes_between_members_as_percent_of_their_mean_size": 5.3}}}, {"quantity": "C 1s binding energy from the clean face's vacuum level, in eV", "methods_and_checks": ["Plane-wave PAW DFT in VASP 6.6.1, as the difference of total energies with and without a core hole, corrected on a surface for the hole's periodic images. Each functional takes the same structure, which r²SCAN+rVV10 in our DFT code relaxed, mostly from a learned potential's proposal. Each element's binding energies are tied to one measured line, so the functionals' agreement on their size shows little, and it's their changes between members that test them. The runs have a frozen core, and on our test molecules r²SCAN's 2p shifts of Al, Si, P and S were on average 6 to 7% larger than all-electron PySCF's, by up to 0.6 eV, and some metals' were off by as large a share or more. A small shift whose initial- and final-state parts nearly cancel can be off by a larger one. A member with unlike atoms of an element gives the sort that its note names. Unless the quantity names an element, that atom can be of another element from one member to the next, as the one that binds comes first. Outside metals each face has its own zero, its vacuum level, so a change of binding energy between faces includes that of their potentials, and spectra wouldn't show it as it stands. Members can differ in their site and coverage, and their own records have the known errors."], "members": [{"member": "bare α-Al₂O₃(0001)", "note": "1s of C in MgCp2, bonded to H and 2 C, and to Al of the surface; its own record has a doubt; its sort is unchecked against measurements", "r²SCAN": 289.01, "HSE06": 289.05, "PBEsol": 289.15}, {"member": "bare anatase TiO₂(101)", "note": "1s of C in MgCp2, bonded to H and 2 C, and to Ti of the surface; its own record has a doubt; its sort is unchecked against measurements", "r²SCAN": 288.64, "HSE06": 288.69, "PBEsol": 288.74}, {"member": "bare monoclinic ZrO₂(-111)", "note": "1s of C in MgCp2, bonded to H and 2 C, and to Zr of the surface; its own record has a doubt; its sort is unchecked against measurements", "r²SCAN": 288.95, "HSE06": 289.0, "PBEsol": 289.06}, {"member": "bare monoclinic HfO₂(-111)", "note": "1s of C in MgCp2, bonded to H and 2 C, and to Hf of the surface; its own record has a doubt; its sort is unchecked against measurements", "r²SCAN": 289.13, "HSE06": 289.17, "PBEsol": 289.22}], "agreement": {"margin": 0.1, "all methods": {"on_each_member's_sign": {"agree": 4, "disagree": 0}, "on_each_pair's_order": {"agree": 4, "disagree": 0, "too_close_to_tell": 2}}, "HSE06 against r²SCAN": {"on_each_member's_sign": {"agree": 4, "disagree": 0}, "on_each_pair's_order": {"agree": 5, "disagree": 0, "too_close_to_tell": 1}, "mean_difference": 0.045, "mean_absolute_difference_as_percent_of_the_mean_size": 0.0, "mean_absolute_difference_in_changes_between_members_as_percent_of_their_mean_size": 2.6}, "PBEsol against r²SCAN": {"on_each_member's_sign": {"agree": 4, "disagree": 0}, "on_each_pair's_order": {"agree": 4, "disagree": 0, "too_close_to_tell": 2}, "mean_difference": 0.11, "mean_absolute_difference_as_percent_of_the_mean_size": 0.0, "mean_absolute_difference_in_changes_between_members_as_percent_of_their_mean_size": 10.5}}}, {"quantity": "shift from free MgCp2's C bonded to H, 2 C and Mg, in eV", "methods_and_checks": ["Plane-wave PAW DFT in VASP 6.6.1, as the difference of total energies with and without a core hole, corrected on a surface for the hole's periodic images. Each functional takes the same structure, which r²SCAN+rVV10 in our DFT code relaxed, mostly from a learned potential's proposal. Each element's binding energies are tied to one measured line, so the functionals' agreement on their size shows little, and it's their changes between members that test them. The runs have a frozen core, and on our test molecules r²SCAN's 2p shifts of Al, Si, P and S were on average 6 to 7% larger than all-electron PySCF's, by up to 0.6 eV, and some metals' were off by as large a share or more. A small shift whose initial- and final-state parts nearly cancel can be off by a larger one. A member with unlike atoms of an element gives the sort that its note names. Unless the quantity names an element, that atom can be of another element from one member to the next, as the one that binds comes first. Outside metals each face has its own zero, its vacuum level, so a change of binding energy between faces includes that of their potentials, and spectra wouldn't show it as it stands. Members can differ in their site and coverage, and their own records have the known errors."], "members": [{"member": "bare α-Al₂O₃(0001)", "note": "1s of C in MgCp2, bonded to H and 2 C, and to Al of the surface; counted from free MgCp2's C bonded to H, 2 C and Mg; its own record has a doubt; its sort is unchecked against measurements", "r²SCAN": -0.96, "HSE06": -0.96, "PBEsol": -0.93}, {"member": "bare anatase TiO₂(101)", "note": "1s of C in MgCp2, bonded to H and 2 C, and to Ti of the surface; counted from free MgCp2's C bonded to H, 2 C and Mg; its own record has a doubt; its sort is unchecked against measurements", "r²SCAN": -1.33, "HSE06": -1.32, "PBEsol": -1.34}, {"member": "bare monoclinic ZrO₂(-111)", "note": "1s of C in MgCp2, bonded to H and 2 C, and to Zr of the surface; counted from free MgCp2's C bonded to H, 2 C and Mg; its own record has a doubt; its sort is unchecked against measurements", "r²SCAN": -1.02, "HSE06": -1.01, "PBEsol": -1.02}, {"member": "bare monoclinic HfO₂(-111)", "note": "1s of C in MgCp2, bonded to H and 2 C, and to Hf of the surface; counted from free MgCp2's C bonded to H, 2 C and Mg; its own record has a doubt; its sort is unchecked against measurements", "r²SCAN": -0.84, "HSE06": -0.84, "PBEsol": -0.86}], "agreement": {"margin": 0.1, "all methods": {"on_each_member's_sign": {"agree": 4, "disagree": 0}, "on_each_pair's_order": {"agree": 4, "disagree": 0, "too_close_to_tell": 2}}, "HSE06 against r²SCAN": {"on_each_member's_sign": {"agree": 4, "disagree": 0}, "on_each_pair's_order": {"agree": 5, "disagree": 0, "too_close_to_tell": 1}, "mean_difference": 0.005, "mean_absolute_difference_as_percent_of_the_mean_size": 0.5, "mean_absolute_difference_in_changes_between_members_as_percent_of_their_mean_size": 2.6}, "PBEsol against r²SCAN": {"on_each_member's_sign": {"agree": 4, "disagree": 0}, "on_each_pair's_order": {"agree": 4, "disagree": 0, "too_close_to_tell": 2}, "mean_difference": 0.0, "mean_absolute_difference_as_percent_of_the_mean_size": 1.4, "mean_absolute_difference_in_changes_between_members_as_percent_of_their_mean_size": 10.5}}}, {"quantity": "shift from the substrate's own line, of a surface atom that the species has changed, in eV", "methods_and_checks": ["Plane-wave PAW DFT in VASP 6.6.1, as the difference of total energies with and without a core hole, corrected on a surface for the hole's periodic images. Each functional takes the same structure, which r²SCAN+rVV10 in our DFT code relaxed, mostly from a learned potential's proposal. Each element's binding energies are tied to one measured line, so the functionals' agreement on their size shows little, and it's their changes between members that test them. The runs have a frozen core, and on our test molecules r²SCAN's 2p shifts of Al, Si, P and S were on average 6 to 7% larger than all-electron PySCF's, by up to 0.6 eV, and some metals' were off by as large a share or more. A small shift whose initial- and final-state parts nearly cancel can be off by a larger one. A member with unlike atoms of an element gives the sort that its note names. Unless the quantity names an element, that atom can be of another element from one member to the next, as the one that binds comes first. Outside metals each face has its own zero, its vacuum level, so a change of binding energy between faces includes that of their potentials, and spectra wouldn't show it as it stands. Members can differ in their site and coverage, and their own records have the known errors."], "members": [{"member": "bare α-Al₂O₃(0001)", "note": "1s of surface O bonded to 3 Al, and to Mg of the species; its own record has a doubt; its sort is unchecked against measurements", "r²SCAN": 0.24, "HSE06": 0.25, "PBEsol": 0.23}, {"member": "bare anatase TiO₂(101)", "note": "2p3/2 of surface Ti bonded to 5 O, and to C of the species; its own record has a doubt; its sort is unchecked against measurements. Its energy was slow to settle, probably as electrons drifted into a level that the hole pulls down, so every functional's value may include some or all of that transfer.", "HSE06": -0.58, "PBEsol": -0.34}, {"member": "bare monoclinic ZrO₂(-111)", "note": "1s of surface O bonded to 2 Zr, and to Mg of the species; its own record has a doubt; its sort is unchecked against measurements", "HSE06": -0.52, "PBEsol": -0.48}, {"member": "bare monoclinic HfO₂(-111)", "note": "1s of surface O bonded to 2 Hf, and to Mg of the species; its own record has a doubt; its sort is unchecked against measurements", "r²SCAN": -0.56, "HSE06": -0.59, "PBEsol": -0.56}]}]}